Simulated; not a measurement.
{"formula": "Na2CoPt2O6", "space_group": "C2/m", "property": "Bader charges", "method": {"name": "r²SCAN+U (U = 2.3 eV on Co), with Bader's analysis of the density", "program": "our DFT code", "known_error": "In our tests on over 100 crystals, our DFT code's and VASP's mean charges of an element differed by 0.01 e in the median, and by about 0.3 e at most, in perchlorates, where our DFT code's match a calculation with all the electrons."}, "notes": ["A Bader charge is not an oxidation state: in a salt it's usually smaller, and in an alloy it also counts how the atoms share the space.", "Our own script averages the atoms' charges, and gives any maximum of the density on a bond between two like atoms of a non-metal or metalloid to those atoms.", "The values leave out spin–orbit coupling.", "The remaining notes are on the crystal's structure and ground state.", "In our tests on oxides, the gap in r²SCAN with a U missed measured ones by 0.5 eV on average, and was about as often too wide as too narrow.", "r²SCAN+U can choose the wrong magnetic order, or give one to a crystal that really has none."], "caution": "The crystal's structure or ground state is in some doubt; see the notes after the results.", "values": {"mean_charges_e": {"Na": 0.88, "Co": 1.37, "Pt": 1.54, "O": -1.04}, "mean_basin_volumes_Å3": {"Na": 8.1, "Co": 9.4, "Pt": 13.1, "O": 13.3}}, "structure": {"cell": {"a": 5.318, "b": 9.354, "c": 5.586, "beta": 108.26}, "sites": [["Na", "4g", 0, 0.1638, 0], ["Co", "2c", 0, 0, 0.5], ["Pt", "4h", 0, 0.3347, 0.5], ["O", "4i", 0.2738, 0, 0.3079], ["O", "8j", 0.2332, 0.1747, 0.6941]], "relaxed_in": "r²SCAN+U (U = 2.3 eV on Co)", "starting_structure": "a calculated one from the Alexandria database"}, "ground_state": {"method": "r²SCAN+U", "program": "our DFT code", "energy_above_hull_meV_per_atom": 0, "magnetic_order": "ferromagnetic", "kind_of_order_is_decided_in_this_method": false}, "notes_on_the_results": {"notes": ["The remaining notes are on the crystal's structure and ground state.", "The magnetic order is undecided, since the lowest states are too close to rank with confidence."]}, "run_times": {"this_property": ["Our DFT code, r²SCAN+U single point with Bader charges (11 atoms, 288 k-points, spin-polarised): 35 s on 16 vCPUs (Intel Xeon)."]}}